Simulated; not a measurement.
{"formula": "Co3B7O13Cl", "space_group": "R3c", "property": "magnetic ground state among collinear orders", "method": {"name": "r²SCAN+U (U = 2.3 eV on Co)", "program": "dft", "known_error": "On oxides and halides with a U in our tests, it told rightly whether a magnet has a net moment or is an antiferromagnet in 158 of 184, missed measured ordered moments by 0.3 μB on average, and gave an order to 10 of 11 that really have none. Its competing phases and elements may have used any of our builds. Put on one zero, their energies agreed within 0.13 meV per atom in nine of ten, but about one magnetic run in fifty ended in another state."}, "notes": ["The moments are spins alone, and a site's is that within a sphere whose radius is about 0.4 of its atom's shortest bond.", "A label such as O3 counts that element's sites, in the structure's order.", "In our tests on oxides, the gap in r²SCAN with a U missed measured ones by 0.5 eV on average, and was about as often too wide as too narrow."], "caution": "Some of these results are doubtful; see the notes after them.", "structure": {"cell": {"a": 8.546, "c": 21.026}, "sites": [["Co", "18b", 0.0384, 0.5177, 0], ["B", "6a", 0, 0, 0.1085], ["B", "18b", 0.0037, 0.5017, 0.2564], ["B", "18b", 0.1019, 0.2043, 0.4783], ["O", "6a", 0, 0, 0.4956], ["O", "18b", 0.0002, 0.1601, 0.6115], ["O", "18b", 0.0229, 0.2212, 0.9191], ["O", "18b", 0.0259, 0.4377, 0.6949], ["O", "18b", 0.0709, 0.3759, 0.1372], ["Cl", "6a", 0, 0, 0.2736]], "relaxed_in": "r²SCAN+U (U = 2.3 eV on Co)", "starting_structure": "a calculated one from the Materials Project"}, "values": {"magnetic_order": "antiferromagnetic", "kind_of_order_is_decided_in_this_method": true, "net_moment_μB_per_formula_unit": 0.0, "site_moments_μB": {"Co": [2.6, -2.6], "O3": [0.03, -0.03]}, "list_of_orders": [{"order": "the ground state's order (spins opposed in 2/3 of the Co–Co pairs at 3.78 Å, 1/3 at 4.31 Å and all at 6.03 Å)", "energy_meV_per_magnetic_atom": -2.2}, {"order": "spins opposed in 2/3 of the Co–Co pairs at 3.78 Å, 1/3 at 4.31 Å and 2/3 at 6.03 Å", "energy_meV_per_magnetic_atom": -1.7}, {"order": "spins opposed in none of the Co–Co pairs at 3.78 Å, all at 4.31 Å and all at 6.03 Å", "energy_meV_per_magnetic_atom": -1.6}, {"order": "spins opposed in 2/3 of the Co–Co pairs at 3.78 Å, 1/3 at 4.31 Å and 1/3 at 6.03 Å", "energy_meV_per_magnetic_atom": -1.5}, {"order": "parallel spins", "energy_meV_per_magnetic_atom": 0}]}, "ground_state": {"method": "r²SCAN+U", "program": "dft", "energy_above_hull_meV_per_atom": 0}, "notes_on_the_results": {"notes": ["By their coarse meshes of k-points, the list's energies can be several meV off.", "Spins are opposed in 2/3 of the Co–Co pairs at 3.78 Å and in 1/3 at 4.31 Å. The spins form alternating (101) layers, 3.5 Å apart.", "This is the lowest state found from 15 collinear starts. The list's distances and energies, per Co, are from rougher runs with fewer k-points, on the structure relaxed from parallel spins. With the full k-points, and relaxed only where that promised a gain, this state lies 2.2 meV per Co below parallel spins. Relaxing this order promised next to no gain, so its structure is the one to which the parallel start relaxed. The list leaves out further states, from −1.4 up.", "The electrons with a U may settle in several states, and this is the lowest that a search found in this cell."]}}